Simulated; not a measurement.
{"formula": "NaYMnBr6", "space_group": "P-31c", "property": "effective masses", "method": {"name": "r²SCAN+U+rVV10 without spin–orbit coupling or phonons, as the bare bands' conductivity masses, averaged over each edge's carriers at 300 K", "program": "The DFT code and BoltzTraP2 26.3.1"}, "notes": ["A carrier's mass is the harmonic mean over directions.", "The distance to the next band is the least at one k-point, among the states within 0.1 eV of the edge.", "The moments are held in their order, which a real crystal may have lost at 300 K. Another order, even of nearly the same energy, can halve or double a heavy mass.", "Values are capped at 50 mₑ. A heavier mass is only rough, and the interpolation's noise can make it far too light.", "These masses can depend strongly on the U, and with the same U two codes differed by a quarter in one of our tests. Real carriers in such a crystal may hop as small polarons, which are left out.", "Coordinates of k are in the reciprocal axes of the conventional cell.", "The remaining notes are on the crystal's structure and ground state.", "In our tests on five chlorides and bromides, the gap in r²SCAN with a U was up to 1.5 eV too narrow.", "r²SCAN+U+rVV10 can choose the wrong magnetic order, or give one to a crystal that really has none."], "caution": "Some of these results are doubtful; see the notes after them.", "values": {"electron_mass_mₑ": 2.4, "electron_masses_by_direction_mₑ": {"in the ab plane": 1.6, "along c": "over 50"}, "electron_density_of_states_mass_mₑ": 6.4, "effective_density_of_conduction_states_at_300_K_per_cm3": 4e+20, "conduction_bottom_at": "M", "distance_to_the_next_conduction_band_of_its_spin_eV": 0.04, "hole_mass_mₑ": 10, "hole_masses_by_direction_mₑ": {"in the ab plane": 7.2, "along c": "over 50"}, "hole_density_of_states_mass_mₑ": 13, "effective_density_of_valence_states_at_300_K_per_cm3": 1.1e+21, "valence_top_at": "near k = (0, 0, 0.25)", "distance_to_the_next_valence_band_of_its_spin_eV": 0.0}, "structure": {"cell": {"a": 6.947, "c": 12.87}, "sites": [["Na", "2b", 0, 0, 0], ["Y", "2c", "1/3", "2/3", 0.25], ["Mn", "2d", "2/3", "1/3", 0.25], ["Br", "12i", 0.0106, 0.3575, 0.6284]], "relaxed_in": "r²SCAN+U+rVV10 (U = 1.7 eV on Mn)", "starting_structure": "a calculated one from the Alexandria database"}, "ground_state": {"method": "r²SCAN+U+rVV10", "program": "dft", "energy_above_hull_meV_per_atom": 6, "magnetic_order": "antiferromagnetic", "kind_of_order_is_decided_in_this_method": false}, "notes_on_the_results": {"notes": ["Electrons, whose edge lies at M: 1.59 mₑ in the ab plane and 380 along c, with a harmonic mean of 2.38. Their density-of-states mass, with all bands and valleys, is 6.36 mₑ. At the edge's own wavevector, the next band of its spin lies 0.24 eV higher. Among the states within 0.1 eV of the edge, that vertical distance falls to about 0.04 eV.", "Holes, whose edge lies at a point near k = (0, 0, 0.25): 7.21 mₑ in the ab plane and 58 along c, with a harmonic mean of 10.2. Their density-of-states mass, with all bands and valleys, is 12.6 mₑ. At the edge's own wavevector, the next band of its spin lies 0.01 eV lower. Among the states within 0.1 eV of the edge, that vertical distance falls to zero.", "The remaining notes are on the crystal's structure and ground state.", "The magnetic order is undecided, since the lowest states are too close to rank with confidence.", "The gap depends on the order: in r²SCAN+U+rVV10 and on the same k-points, another state, with a net moment of 5.0 μB per formula unit, has a gap that is 0.07 eV narrower."], "on_the_method": {"known_error": "We have no test on magnets or on bands as narrow as its holes', whose masses depend strongly on the functional and the U, and whose real carriers often hop as small polarons."}}, "run_times": {"this_property": ["r²SCAN+U+rVV10 single point with band energies, 6 runs (18 atoms, 75 k-points, spin-polarised): from 20 s (bands at 1 k-point) to 3.5 min (bands at 320 k-points) on 16 vCPUs (Intel Xeon), summing to 9.8 min.", "BoltzTraP2, band interpolation and Boltzmann transport (18 atoms, 20 bands, 158 irreducible k-points): 6 s on 4 vCPUs (Intel Xeon).", "Together these used 2.6 vCPU-hours."]}}